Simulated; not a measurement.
{"formula": "CoP3", "space_group": "Im-3", "property": "a first look at the mean thermal expansion and, from orthorhombic up, each axis's", "method": {"name": "quasi-harmonic phonons in a learned potential, starting from the crystal as relaxed in r²SCAN", "program": "the learned potential PET-OMAD", "settings": {"potential": "PET-OMAD"}, "run_in": "PET-OMAD", "by_quantity": ["bulk modulus: PET-OMAD, Reuss's bound at 300 K, on a structure that the potential relaxed and DFT didn't", "Grüneisen parameter, linear thermal expansion: PET-OMAD, quasi-harmonic to first order, on a structure that the potential relaxed and DFT didn't, at 300 K", "heat capacity: PET-OMAD, quasi-harmonic to first order, at constant pressure, on a structure that the potential relaxed and DFT didn't, at 300 K", "mean linear thermal expansion: PET-OMAD, quasi-harmonic to first order, on a structure that the potential relaxed and DFT didn't"], "in_general": "The potential, not DFT, relaxes the crystal, whose phonons are calculated with it pulled and pushed. Grüneisen's relation gives the expansion, at the volume of 0 K. A potential's phonons can change erratically with strain. Which axis expands most is often wrong. The potential gives the forces and stresses. Our own scripts relax the crystal and take its compliance and force constants by finite differences, phonopy interpolates those, and the scripts sum over the modes.", "caveats": ["This first-order formula was chosen here over the full quasi-harmonic one because it matched measured expansions better, and this crystal may have been among those compared."]}, "structure": {"cell": {"a": 7.69}, "sites": [["Co", "8c", 0.25, 0.25, 0.25], ["P", "24g", 0, 0.1455, 0.3479]], "relaxed_in": "r²SCAN", "starting_structure": "a measured one from the Crystallography Open Database"}, "values": {"mean_linear_thermal_expansion_at_300_K_by_a_learned_potential_in_10⁻⁶/K": 5.3, "mean_linear_thermal_expansion_from_300_to_1000_K_by_a_learned_potential_in_10⁻⁶/K": 6.4, "mean_Grüneisen_parameter_at_300_K_by_a_learned_potential": 0.99, "thermal_pressure_coefficient_at_300_K_by_a_learned_potential_in_MPa/K": 2.36, "Reuss_bulk_modulus_at_300_K_by_a_learned_potential_in_GPa": "147.8 (and 152.5 at 0 K without vibrations)", "heat_capacity_at_constant_pressure_at_300_K_by_a_learned_potential_in_J/(K·mol_of_atoms)": 20.3, "thermal_expansion_along_a_at_300_K_by_a_learned_potential_in_10⁻⁶/K": 5.3, "thermal_expansion_along_b_at_300_K_by_a_learned_potential_in_10⁻⁶/K": 5.3, "thermal_expansion_along_c_at_300_K_by_a_learned_potential_in_10⁻⁶/K": 5.3}, "notes_on_the_results": {"notes": ["Thermal expansion, quasi-harmonic to first order, in the learned potential PET-OMAD, which learned PBEsol. The potential itself relaxed the crystal, to 13.95 Å³ per atom, and every value here is for that structure, which DFT didn't relax. The phonons are on a dense mesh, with the crystal pulled and pushed a little. It leaves out electrons, spins, defects, melting and other changes of phase, and any anharmonicity beyond the modes' shift with strain.", "At 300 K the mean linear coefficient is 5.3 × 10⁻⁶/K. The mean coefficient is 1.1 at 100 K, 3.9 at 200 K, 5.9 at 400 K, 6.2 at 500 K, 6.5 at 700 K, 6.7 at 1000 K and 6.8 at 1300 K, and averages 6.4 from 300 to 1000 K. The modes and the stiffness are kept as at 0 K, so a real crystal's coefficient usually rises further when hot.", "At 300 K the coefficient is the mean Grüneisen parameter, 0.99, times the heat capacity, 2.39 J/(K cm³), over three times the bulk modulus, 149.2 GPa by Reuss's bound, all at the volume that zero-point motion gives at 0 K. The first two multiply to the thermal pressure coefficient, by which the pressure rises at fixed volume: 2.36 MPa/K.", "The lowest third of the modes, at 208 cm⁻¹ on average and with 68% of their kinetic energy on P, have a Grüneisen parameter of 0.36, and add 0.7 × 10⁻⁶/K to the mean coefficient. For the middle third (341 cm⁻¹, 75% on P) those are 1.24 and 2.2, and for the highest (431 cm⁻¹, 82% on P) 1.52 and 2.4.", "Zero-point motion changes the static crystal's volume by +0.55%, and warming to 300 K by a further +0.23%. That takes the bulk modulus from the static crystal's 152.5 GPa to 147.8. The heat capacity at 300 K is 20.2 J/(K·mol of atoms) at constant volume, and 20.3 at constant pressure."]}, "run_times": {"this_calculation": ["The learned potential PET-OMAD, relaxation (16 atoms): 12 s on 4 vCPUs (Intel Xeon).", "The learned potential PET-OMAD, relaxation, and quasi-harmonic phonons in supercells (16-atom unit cell): 65 s on 4 vCPUs (Intel Xeon).", "Together these used 5.1 vCPU-minutes."]}}